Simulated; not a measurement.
{"title": "CF₄ breaking its C–F bond, on bare 4H-SiC(11-20)", "sort": "an etchant's dissociation", "process": "chemical etching, by neutral molecules or atoms in a vacuum, with no ions, light or solvent", "equation": "the surface + CF₄(g) → CF₂ (on 1 C) + 2 F (each on 1 Si), with the surface's Si87–C107 parted", "notation": "A star marks an atom that is bound to the rest of the solid, a dot a dangling bond, and (g) one molecule or atom in the gas.", "surface": "bare 4H-SiC(11-20).", "molecules": ["CF₄, carbon tetrafluoride"], "series": [{"series": "A molecule breaks one of its bonds on a bare surface (the surface: bare 4H-SiC(11-20))", "what_changes": "the etchant", "here": "CF₄"}, {"series": "A molecule breaks one of its bonds on a bare surface (the etchant: CF₄)", "what_changes": "the surface and its site", "here": "bare 4H-SiC(11-20)"}], "method": {"slab": "The slab was cut from the bulk crystal, with 7 atomic layers and a bare, relaxed back. The lowest 3 are held. The best arrangements from annealing with the learned potential PET-MAD-S were at most 0.01 eV lower in DFT. For this record DFT relaxed all but the 48 held atoms of the slab's 112 (Si₅₆C₅₆), in a periodic cell of 10.65 by 10.07 Å at 90° (1.07 nm²) that is 27.5 Å high.", "dft": "Plane-wave PAW DFT in our DFT code, with a cutoff of 570 eV (around which the plane waves fade out), a 2×2 mesh of k-points shifted from Γ by 0.5 and 0.5 of a step, Gaussian smearing of 0.01 eV and a dipole correction. Each gas is one molecule in a box, at the same cutoff. Structures were converged on r²SCAN+rVV10's own forces, to 0.03 eV/Å unless a doubt says otherwise, by our optimiser, in which a learned potential only chooses the next point. Each energy is then a single point with a search for lower electronic states, magnetic ones included. The values in HSE06-D3(BJ), rev-vdW-DF2 and RPBE are such single points on r²SCAN+rVV10's structures, and not those methods' own minima or saddles. RPBE has no dispersion term, so can put a state that dispersion binds, as it does a large adsorbed molecule, far too high. VASP 6.6.1 repeated r²SCAN+rVV10's single points, with its own PAW datasets and a cutoff of 600 eV.", "search": "Paths were searched with the potential PET-MAD (PET-MAD-S 1.6, learned from r²SCAN without spin), with D3(BJ) added. From 6 choices of reacting atoms it relaxed 94 poses with the bonds half made, tried to climb from 15 of them to saddles, and drove the bonds from 10 other starts, and found 22 paths, repeats included. The choices were of these sorts: with only F drawn to Si; with F drawn to Si and C to C; with F drawn to Si and C to Si. 3 of the lowest paths were then tried in DFT. The record gives one that runs downhill from the gas if there is one, and otherwise the lowest, preferring those without side reactions. Each saddle has a negative curvature in DFT, and was followed down on both sides. A lower path, or another reaction altogether, may exist. Any barrier between the gas and the path's start wasn't searched for in DFT. Beside those counts, a second search from 29 new starts, with another learned potential, offered DFT two further paths. The path that is given came from it. The lowest product was sought from poses of the whole gas, and then by 645 relaxations in another learned potential, with the fragments set down at random sites or as in like cases' products. DFT relaxed 4 of the forms that those searches gave. The times that are listed leave out those searches' runs on the potentials.", "zero_point_terms": "They are harmonic, from the vibrations of 11 atoms at and around the reacting bonds, with all the others held.", "warnings": "The optimiser's points go through the program's interface for dynamics, which can warn of a trajectory's energy whenever the search jumps to an unrelated structure. A real change of electronic state at a given structure shows against its single point, and is then listed as a doubt."}, "known_errors": ["This sort of step hasn't been checked against measurements. Where 17 saddles from the same search were set against experiments, mostly for small molecules on silicon and metals, r²SCAN+rVV10's energy from the gas was off by 0.38 eV on average (70% of their mean size), and too low in 16.", "In a random 44 steps with a whole barrier, a harder search from another seed moved that by a mean 0.04 eV (3%), and lowered no highest saddle by over 0.05 eV, but in two it found only a barrier 0.3 or 0.5 eV (5 or 48%) higher. Of eight with a partial or stray path, it lowered one by 1.05 eV (75% of those barriers' mean). Of 11 with no barrier, it gave a saddle in one. ", "Energies are electronic ones, extrapolated to no smearing, with no zero-point, thermal or entropy terms and no spin–orbit coupling. They hold for this slab and coverage, and the slab's size wasn't varied for this case.", "The usual search tries only some starts, at nearby pairs of sites, so for a dissociation it can miss a much easier route, such as an attack from another side or by a farther atom."], "doubts": ["Some of these results are doubtful; see the notes after them."], "reacting_bonds": {"mechanism_searched": "One C–F bond parts. The halves were drawn towards open atoms of the surface, but are free to end anywhere, or to part further.", "site_and_mechanism": "with F drawn to Si and C to C", "bonds_to_break": ["F114–C113"], "pairs_that_the_search_drew_together": ["Si97–F114", "C107–C113"]}, "outcome": "One saddle was found on the path. The lowest product found with no other bond of the gas parted is CF₃ (on 1 C) + F (on 1 Si).", "values": [{"quantity": "barrier", "definition": "The energy of the saddle less that of the path's start.", "eV": {"r²SCAN+rVV10": 0.85, "HSE06-D3(BJ)": 1.23, "rev-vdW-DF2": 0.78, "RPBE": 0.98, "r²SCAN+rVV10 in VASP": 0.85}, "agreement": "The slab's 3 methods with dispersion span 0.45 eV, or 53% of r²SCAN+rVV10's value.", "zero_point_term_to_add_eV": {"r²SCAN+rVV10": -0.06}}, {"quantity": "saddle's energy from the gas", "definition": "The energy of the saddle less that of the reactants apart. It's negative where the saddle lies below the gas's level.", "eV": {"r²SCAN+rVV10": 0.59, "HSE06-D3(BJ)": 1.02, "rev-vdW-DF2": 0.6, "RPBE": 1.14, "r²SCAN+rVV10 in VASP": 0.58}, "agreement": "The slab's 3 methods with dispersion agree on the sign, and span 0.43 eV, or 73% of r²SCAN+rVV10's value. RPBE, without dispersion, has the same sign as r²SCAN+rVV10.", "zero_point_term_to_add_eV": {"r²SCAN+rVV10": -0.04}}, {"quantity": "reverse barrier", "definition": "The energy of the saddle less that of the path's end.", "eV": {"r²SCAN+rVV10": 4.6, "HSE06-D3(BJ)": 4.64, "rev-vdW-DF2": 4.45, "RPBE": 4.35, "r²SCAN+rVV10 in VASP": 4.6}, "agreement": "The slab's 3 methods with dispersion span 0.19 eV, or 4% of r²SCAN+rVV10's value.", "zero_point_term_to_add_eV": {"r²SCAN+rVV10": -0.05}}, {"quantity": "largest rise", "definition": "Each method's own largest rise from one state to a later one, between the reactants and the products, among the states that it calculated. In r²SCAN+rVV10 it's from the path's start to the saddle.", "eV": {"r²SCAN+rVV10": 0.85, "HSE06-D3(BJ)": 1.23, "rev-vdW-DF2": 0.78, "RPBE": 1.14, "r²SCAN+rVV10 in VASP": 0.85}, "agreement": "The slab's 3 methods with dispersion span 0.45 eV, or 53% of r²SCAN+rVV10's value.", "zero_point_term_to_add_eV": {"r²SCAN+rVV10": -0.06}}, {"quantity": "adsorption energy", "definition": "The energy of the path's start less that of the reactants apart. It's negative where the gas binds, before it reacts. Only places near the reacting sites were searched.", "eV": {"r²SCAN+rVV10": -0.26, "HSE06-D3(BJ)": -0.21, "rev-vdW-DF2": -0.19, "RPBE": 0.16, "r²SCAN+rVV10 in VASP": -0.27}, "agreement": "The slab's 3 methods with dispersion agree on the sign, and span 0.07 eV, or 27% of r²SCAN+rVV10's value. RPBE, without dispersion, has the opposite sign to r²SCAN+rVV10.", "zero_point_term_to_add_eV": {"r²SCAN+rVV10": 0.01}}, {"quantity": "reaction energy", "definition": "The energy of the path's end less that of the reactants apart. It's negative where the step releases energy. The product is the minimum in which this path ends, and may not be the lowest.", "eV": {"r²SCAN+rVV10": -4.01, "HSE06-D3(BJ)": -3.61, "rev-vdW-DF2": -3.86, "RPBE": -3.22, "r²SCAN+rVV10 in VASP": -4.02}, "agreement": "The slab's 3 methods with dispersion agree on the sign, and span 0.40 eV, or 10% of r²SCAN+rVV10's value. RPBE, without dispersion, has the same sign as r²SCAN+rVV10.", "zero_point_term_to_add_eV": {"r²SCAN+rVV10": 0.0}}, {"quantity": "reaction energy to the lowest product found, with no further reaction", "definition": "The energy of the same bond's splitting, to the lowest product of a separate search over sites and conformers, which a learned potential proposed and DFT relaxed. No path to that product was calculated. This case's series take this value. In it C113 is bonded to F115, F116, F117 and C111; F114 is bonded to Si103. The path's own product is lower, but has reacted further.", "eV": {"r²SCAN+rVV10": -3.66, "HSE06-D3(BJ)": -3.43, "rev-vdW-DF2": -3.43, "RPBE": -2.5, "r²SCAN+rVV10 in VASP": -3.68}, "agreement": "The slab's 3 methods with dispersion agree on the sign, and span 0.23 eV, or 6% of r²SCAN+rVV10's value. RPBE, without dispersion, has the same sign as r²SCAN+rVV10."}], "rate_constants": {"about": "log₁₀ of rates in s⁻¹ over one saddle at one site, by harmonic transition-state theory. Each takes its method's energies, and r²SCAN+rVV10's quantum vibrations of the atoms that the zero-point terms cover, with those under 50 cm⁻¹ raised to that. The spread is that of the methods with dispersion. It isn't the whole error, since tunnelling, other paths, anharmonic motion and the other atoms' entropy are left out. None is given where a barrier is too low for the theory, or from a molecule that the method binds by under 3kT. They haven't been checked against measurements, and aren't rates of growth or etching.", "tables": [{"of": "From the gas over the saddle. It's for a free site and an ideal gas at 1 Torr, and holds while adsorbed molecules mostly desorb again. None is given where they would mostly fill the site.", "rates": [{"celsius": 25, "log10_per_second": {"r²SCAN+rVV10": -7.6, "HSE06-D3(BJ)": -14.8, "rev-vdW-DF2": -7.6, "RPBE": -16.8}, "spread_in_decades": 7.2}, {"celsius": 250, "log10_per_second": {"r²SCAN+rVV10": -3.0, "HSE06-D3(BJ)": -7.2, "rev-vdW-DF2": -3.0, "RPBE": -8.3}, "spread_in_decades": 4.2}, {"celsius": 600, "log10_per_second": {"r²SCAN+rVV10": -0.4, "HSE06-D3(BJ)": -2.8, "rev-vdW-DF2": -0.4, "RPBE": -3.5}, "spread_in_decades": 2.4}]}, {"of": "From the path's start over the saddle. The molecule can desorb instead, so this doesn't rank gases by how readily they react.", "rates": [{"celsius": 25, "log10_per_second": {"r²SCAN+rVV10": -1.3, "HSE06-D3(BJ)": -7.8, "rev-vdW-DF2": -0.2, "RPBE": null}, "spread_in_decades": 7.6}, {"celsius": 250, "log10_per_second": {"r²SCAN+rVV10": 4.6, "HSE06-D3(BJ)": 0.9, "rev-vdW-DF2": 5.3, "RPBE": null}, "spread_in_decades": 4.4}, {"celsius": 600, "log10_per_second": {"r²SCAN+rVV10": 7.8, "HSE06-D3(BJ)": null, "rev-vdW-DF2": null, "RPBE": null}}]}, {"of": "Backwards from the path's end over the saddle.", "rates": [{"celsius": 25, "log10_per_second": {"r²SCAN+rVV10": -63.8, "HSE06-D3(BJ)": -64.4, "rev-vdW-DF2": -61.3, "RPBE": -59.6}, "spread_in_decades": 3.1}, {"celsius": 250, "log10_per_second": {"r²SCAN+rVV10": -30.6, "HSE06-D3(BJ)": -30.9, "rev-vdW-DF2": -29.1, "RPBE": -28.1}, "spread_in_decades": 1.8}, {"celsius": 600, "log10_per_second": {"r²SCAN+rVV10": -12.9, "HSE06-D3(BJ)": -13.0, "rev-vdW-DF2": -12.0, "RPBE": -11.4}, "spread_in_decades": 1.0}]}]}, "states": {"about": "All of these are r²SCAN+rVV10's, unless a key names another method. An atom's number is its place in the cell, and a bonded neighbour is any atom within about 1.3 times the sum of the covalent radii, which at a saddle can be a mere contact. Energies count from the surface before the step, with any arriving gas far away. An imaginary wavenumber is from DFT's curvature along a direction that the optimiser's model gave, so its size is a lower limit. Stiff vibrations are the harmonic ones above 1300 cm⁻¹, of the atoms around the reacting bonds alone. Atoms' moments are Hirshfeld's. A slab's gap and edges are those of the whole thin slab at its k-points, surface states and underside included, so they aren't the material's own. Those points omit Γ, so they can overstate even the slab's gap, and serve only to compare states. Where a molecule has no bound empty level, its LUMO is a state of its box. The dipole is the whole cell's, and is positive where its positive end is on top.", "in_order": [{"state": "the surface before the step", "is": "a minimum", "bonded_neighbours_Å": {"Si97": "C105 1.76, C112 1.77, C95 1.85", "C107": "Si99 1.76, Si104 1.77, Si87 1.86"}, "bader_charges_e": {"Si97": 2.76, "C107": -2.78}, "gap_eV": {"r²SCAN+rVV10": 1.4, "HSE06-D3(BJ)": 1.97}, "band_edges_from_the_vacuum_eV": {"r²SCAN+rVV10": {"highest_filled": -5.71, "lowest_empty": -4.3}, "HSE06-D3(BJ)": {"highest_filled": -6.03, "lowest_empty": -4.05}}, "dipole_e_Å": 0.0}, {"state": "the arriving gas", "is": "a molecule of CF₄", "lengths_Å": {"F114–C113": 1.32}, "bonded_neighbours_Å": {"C113": "F115 1.32, F114 1.32, F117 1.32, F116 1.32", "F114": "C113 1.32"}, "bader_charges_e": {"C113": 2.66, "F114": -0.66}, "homo_lumo_gap_eV": {"r²SCAN+rVV10": 10.81, "HSE06-D3(BJ)": 11.9}}, {"state": "the path's start", "is": "a minimum", "energy_eV": -0.26, "lengths_Å": {"F114–C113": 1.34, "Si97–F114": 2.73, "C107–C113": 3.6}, "bonded_neighbours_Å": {"Si97": "C105 1.76, C112 1.77, C95 1.85", "C107": "Si99 1.76, Si104 1.77, Si87 1.86", "C113": "F115 1.32, F117 1.32, F116 1.32, F114 1.34", "F114": "C113 1.34"}, "bader_charges_e": {"Si97": 2.79, "C107": -2.77, "C113": 2.66, "F114": -0.69, "sum over the atoms from the gas": -0.04}, "gap_eV": {"r²SCAN+rVV10": 1.41, "HSE06-D3(BJ)": 1.98}, "dipole_e_Å": 0.1}, {"state": "the saddle", "is": "a saddle", "energy_eV": 0.59, "lengths_Å": {"F114–C113": 1.91, "Si97–F114": 1.71, "C107–C113": 3.33}, "imaginary_wavenumber_per_cm": 386, "stiff_vibrations_per_cm": [1400, 1435], "bonded_neighbours_Å": {"Si97": "F114 1.71, C105 1.79, C112 1.80, C95 1.89", "C107": "Si99 1.76, Si104 1.78, Si87 1.87", "C113": "F117 1.28, F115 1.28, F116 1.28", "F114": "Si97 1.71"}, "bader_charges_e": {"Si97": 3.02, "C107": -2.77, "C113": 2.43, "F114": -0.79, "sum over the atoms from the gas": -0.32}, "moments_muB": {"cell": 0.0, "C113": 0.2, "C105": -0.14}, "gap_eV": {"r²SCAN+rVV10": 0.15, "HSE06-D3(BJ)": 0.38}, "dipole_e_Å": 0.6}, {"state": "the path's end", "is": "a minimum", "energy_eV": -4.01, "lengths_Å": {"F114–C113": 3.0, "Si97–F114": 1.6, "C107–C113": 1.36}, "stiff_vibrations_per_cm": [1319, 1587], "bonded_neighbours_Å": {"Si97": "F114 1.60, C105 1.81, C112 1.82, C95 1.95", "C107": "C113 1.36, Si99 1.85, Si104 1.87", "C113": "F115 1.30, F116 1.30, C107 1.36", "F114": "Si97 1.60"}, "bader_charges_e": {"Si97": 3.06, "C107": -1.39, "C113": 1.29, "F114": -0.88, "sum over the atoms from the gas": -1.79}, "gap_eV": {"r²SCAN+rVV10": 0.72, "HSE06-D3(BJ)": 1.26}, "dipole_e_Å": -0.1, "other_bonds_since_the_reactants": "Si103–F117 formed, and Si87–C107 and C113–F117 parted"}]}, "structures": {"about": "Positions in Å of the reacting groups and the atoms that hold them, with the vacuum along +z. The minima and saddles are r²SCAN+rVV10's. The slab is periodic in its plane, so two bonded atoms may be printed a cell apart.", "the path's start": "Si87 6.21 12.59 13.79; C95 6.22 10.70 13.75; Si97 5.15 9.95 15.06; Si99 5.50 14.98 15.05; Si103 9.07 12.49 15.01; Si104 3.74 12.49 15.01; C105 5.33 8.21 15.29; C107 5.32 13.25 15.29; C112 3.58 10.75 15.20; C113 6.45 11.64 18.30; F114 6.38 10.65 17.39; F115 5.25 12.16 18.46; F116 6.86 11.12 19.44; F117 7.30 12.56 17.89", "the saddle": "Si87 6.21 12.58 13.79; C95 6.22 10.70 13.76; Si97 5.24 10.02 15.23; Si99 5.49 14.98 15.04; Si103 9.08 12.49 14.99; Si104 3.72 12.48 15.01; C105 5.34 8.22 15.24; C107 5.30 13.25 15.28; C112 3.59 10.75 15.20; C113 6.25 11.73 18.09; F114 6.04 10.45 16.68; F115 5.07 12.18 18.26; F116 6.65 10.90 18.98; F117 7.13 12.56 17.70", "the path's end": "Si87 6.38 12.44 13.48; C95 6.23 10.67 13.73; Si97 5.28 10.04 15.31; Si99 5.38 15.21 15.16; Si103 8.96 12.52 15.28; Si104 3.53 12.54 15.15; C105 5.33 8.22 15.27; C107 4.75 13.68 15.97; C112 3.65 10.81 15.16; C113 5.17 13.43 17.24; F114 6.07 10.64 16.56; F115 4.73 12.46 17.98; F116 5.99 14.17 17.91; F117 8.12 13.07 16.54"}, "notes_on_the_results": {"doubts": ["By the path's end, Si87–C107 and C113–F117 parted too. The search didn't ask for that, and the energies include it.", "Another proposed path, which might be lower, came to nothing in DFT. It reacted in another way first."]}, "run_times": ["search for the step's paths with the learned potential PET-MAD and D3(BJ) (117 atoms): 2,762 s on 16 vCPUs (AMD EPYC).", "starts for a second search with the learned potential PET-MAD and D3(BJ) (117 atoms): 471 s on 8 vCPUs (AMD EPYC).", "searches for saddles and their ends with a learned potential, and not DFT (117 atoms): 70 s on one shared H100.", "single points on a second search's paths with the learned potential PET-MAD and D3(BJ) (117 atoms): 44 s on 4 vCPUs (AMD EPYC).", "r²SCAN+rVV10 relaxation in our DFT code, with the learned potential PET-MAD choosing the steps, 7 runs (112 to 117 atoms): 87 to 143 s each on 16 vCPUs (AMD EPYC, AMD EPYC 9755, Intel Xeon, Intel Xeon 6975P-C).", "r²SCAN+rVV10 single point in our DFT code, with a search for lower electronic states, 13 runs (112 to 117 atoms): 82 to 772 s each on 16 vCPUs (AMD EPYC, AMD EPYC 9755, Intel Xeon, Intel Xeon 6975P-C).", "r²SCAN+rVV10 relaxation of a molecule in our DFT code, with the learned potential PET-MAD choosing the steps (5 atoms): 15 s on 8 vCPUs (AMD EPYC).", "r²SCAN+rVV10 single point of a molecule in our DFT code, with a search for lower electronic states (5 atoms): 16 s on 8 vCPUs (AMD EPYC).", "r²SCAN+rVV10 search for saddles and their ends in our DFT code, with the learned potential PET-MAD choosing the steps, 2 runs (117 atoms): 2,249 to 29,451 s each on 16 vCPUs (AMD EPYC, Intel Xeon 6975P-C).", "rev-vdW-DF2 single point in our DFT code, with a search for lower electronic states, 2 runs (112 to 117 atoms): 63 to 97 s each on 16 vCPUs (AMD EPYC, Intel Xeon 6975P-C).", "RPBE single point in our DFT code, with a search for lower electronic states, 2 runs (112 to 117 atoms): 43 to 77 s each on 16 vCPUs (AMD EPYC, Intel Xeon 6975P-C).", "HSE06-D3(BJ) single point in our DFT code, with a search for lower electronic states, 2 runs (112 to 117 atoms): 19 to 26 s each on one H100.", "ωB97M-V single point in our DFT code, with a search for lower electronic states (117 atoms): 59 s on one H100.", "rev-vdW-DF2 single point of a molecule in our DFT code, with a search for lower electronic states (5 atoms): 10 s on 8 vCPUs (AMD EPYC).", "RPBE single point of a molecule in our DFT code, with a search for lower electronic states (5 atoms): 5 s on 8 vCPUs (AMD EPYC).", "HSE06-D3(BJ) single point of a molecule in our DFT code, with a search for lower electronic states (5 atoms): 13 s on 8 vCPUs (AMD EPYC).", "rev-vdW-DF2 single points on 3 structures in our DFT code, with a search for lower electronic states (117 atoms): 471 s on 16 vCPUs (Intel Xeon 6975P-C).", "RPBE single points on 3 structures in our DFT code, with a search for lower electronic states (117 atoms): 540 s on 16 vCPUs (AMD EPYC 9755).", "HSE06-D3(BJ) single points on 3 structures in our DFT code, with a search for lower electronic states (117 atoms): 58 s on one H100.", "r²SCAN+rVV10 force constants by finite differences in our DFT code, 4 runs (112 to 117 atoms): 679 to 5,419 s each on 16 vCPUs (AMD EPYC 9755, Intel Xeon 6975P-C).", "r²SCAN+rVV10 force constants by finite differences in our DFT code (5 atoms): 65 s on 8 vCPUs (AMD EPYC)."]}